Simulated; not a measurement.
{"formula": "Ca2SeCl2", "space_group": "R-3m", "property": "effective masses", "method": {"name": "r²SCAN+rVV10 without spin–orbit coupling or phonons, as the bare bands' conductivity masses, averaged over each edge's carriers at 300 K", "program": "The DFT code and BoltzTraP2 26.3.1", "known_error": "In our tests against HSE06 with spin–orbit coupling, r²SCAN's mean masses were 8% off for the electrons of 12 semiconductors and 13% off for the holes of nine, which were mostly too light."}, "notes": ["A carrier's mass is the harmonic mean over directions.", "The distance to the next band is the least at one k-point, among the states within 0.1 eV of the edge.", "Spin–orbit coupling splits a degenerate valence top, and can make the holes' density-of-states mass lighter.", "Values are capped at 50 mₑ. A heavier mass is only rough, and the interpolation's noise can make it far too light.", "Coordinates of k are in the reciprocal axes of the conventional cell.", "The remaining notes are on the crystal's structure and ground state.", "The gap in r²SCAN+rVV10 is typically 20 to 30% too narrow, by our tests."], "values": {"electron_mass_mₑ": 0.77, "electron_masses_by_direction_mₑ": {"in the ab plane": 0.57, "along c": 2.4}, "electron_density_of_states_mass_mₑ": 2.1, "effective_density_of_conduction_states_at_300_K_per_cm3": 7.6e+19, "conduction_bottom_at": "zone-boundary point k = (0, 0.5, 1)", "distance_to_the_next_conduction_band_eV": 1.32, "hole_mass_mₑ": 1.5, "hole_masses_by_direction_mₑ": {"in the ab plane": 1.0, "along c": "over 50"}, "hole_density_of_states_mass_mₑ": 3.8, "effective_density_of_valence_states_at_300_K_per_cm3": 1.8e+20, "valence_top_at": "Γ", "distance_to_the_next_valence_band_eV": 0.0}, "structure": {"cell": {"a": 4.129, "c": 27.324}, "sites": [["Ca", "6c", 0, 0, 0.3968], ["Se", "3a", 0, 0, 0], ["Cl", "6c", 0, 0, 0.2201]], "relaxed_in": "r²SCAN+rVV10", "starting_structure": "a calculated one from the Alexandria database"}, "ground_state": {"method": "r²SCAN+rVV10", "program": "dft", "energy_above_hull_meV_per_atom": 24, "magnetic_order": "none"}, "notes_on_the_results": {"notes": ["Holes, whose edge lies at Γ: 1.00 mₑ in the ab plane and 130 along c, with a harmonic mean of 1.49. Their density-of-states mass, with all bands and valleys, is 3.79 mₑ. Two bands meet at the edge, to within 5 meV."]}, "run_times": {"this_property": ["r²SCAN+rVV10 single point with band energies, 3 runs (5 atoms, 100 k-points): from 8 s (bands at 50 k-points) to 18 s (bands at 217 k-points) on 4 vCPUs (Intel Xeon), summing to 37 s.", "r²SCAN+rVV10 single point with band energies, 3 runs (5 atoms, 100 k-points): from 6 s (bands at 320 k-points) to 10 s (bands at 254 k-points) on 16 vCPUs (Intel Xeon), summing to 23 s.", "BoltzTraP2, band interpolation and Boltzmann transport (5 atoms, 3 bands, 533 irreducible k-points): 25 s on 4 vCPUs (AMD EPYC).", "Together these used 10 vCPU-minutes."]}}